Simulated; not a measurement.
{"formula": "SiP", "space_group": "Cmc2_1", "property": "relaxed structure and ground state", "method": {"name": "r²SCAN0", "program": "dft", "in_general": "The crystal is relaxed with density functional theory in a plane-wave PAW code, using r²SCAN0, a hybrid of r²SCAN with a quarter of exact exchange, with spin. DFT starts from a learned potential's guess (PET-MAD or PET-OMat) where that lies near the starting structure, and from the starting structure too where the guess goes far. A few collinear magnetic orders are tried wherever a moment survives, and the relaxation keeps the starting symmetry unless such an order lowers it. All this is at 0 K, for perfectly ordered crystals, without zero-point energy, spin–orbit coupling, a Hubbard U or long-range dispersion forces. Here r²SCAN relaxes each crystal first and searches its magnetic orders. r²SCAN0 then relaxes it again on a coarser k-mesh, and its energy is corrected to the usual mesh by the change that r²SCAN shows between the two. In HSE06, where we tested it, that leaves an error of about 2 meV per atom in an insulator, and up to 20 in a metal. Where both functionals give a crystal no moments and a gap of over 0.15 eV, and r²SCAN shows that the coarser mesh displaces its structure, that is corrected in the same way.", "caveats": ["Here k is in the reciprocal axes of the conventional cell. r²SCAN0 is meant for wide gaps. In our tests, those that it put under 5 eV were 0.8 eV too wide on average."]}, "values": {"volume_Å3_per_atom": 21.77, "density_g_per_cm3": 2.25, "formation_energy_eV_per_atom": -0.196, "band_gap_eV": 2.94, "least_direct_gap_eV": 3.05, "magnetic_order": "none"}, "structure": {"cell": {"a": 3.509, "b": 20.457, "c": 14.555}, "sites": [["Si", "4a", 0, 0.0597, 0], ["Si", "4a", 0, 0.1706, 0.0396], ["Si", "4a", 0, 0.2023, 0.6074], ["Si", "4a", 0, 0.2052, 0.4471], ["Si", "4a", 0, 0.4325, 0.9323], ["Si", "4a", 0, 0.4355, 0.0927], ["P", "4a", 0, 0.0008, 0.6321], ["P", "4a", 0, 0.1142, 0.3603], ["P", "4a", 0, 0.2311, 0.9076], ["P", "4a", 0, 0.3107, 0.6346], ["P", "4a", 0, 0.3444, 0.1795], ["P", "4a", 0, 0.4592, 0.4049]], "relaxed_in": "r²SCAN0", "starting_structure": "a measured one from the Crystallography Open Database", "before_relaxation": {"space_group": "Cmc2_1", "cell": {"a": 3.526, "b": 20.563, "c": 13.666}, "sites": [["Si", "4a", 0, 0.06, 0], ["Si", "4a", 0, 0.1707, 0.0422], ["Si", "4a", 0, 0.2019, 0.6147], ["Si", "4a", 0, 0.2048, 0.443], ["Si", "4a", 0, 0.4326, 0.9279], ["Si", "4a", 0, 0.4358, 0.0994], ["P", "4a", 0, 0.0003, 0.6423], ["P", "4a", 0, 0.1138, 0.3497], ["P", "4a", 0, 0.231, 0.9001], ["P", "4a", 0, 0.3104, 0.6447], ["P", "4a", 0, 0.3445, 0.1928], ["P", "4a", 0, 0.4588, 0.3975]]}}, "measured": ["Measured at an unlisted temperature: a = 3.526 Å, b = 20.563 Å and c = 13.666 Å (Li et al., CrystEngComm, 2017; COD 7229436). The relaxed volume is 5.5% larger. In the measured cell, the relaxed fractional coordinates put every atom within 0.17 Å of its measured place."], "notes_on_the_results": {"notes": ["Relaxed SiP: space group Cmc2_1, 24 atoms in the primitive cell, 21.77 Å³ per atom, 2.25 g/cm³", "Neighbours: Si1, Si2, Si3, Si4, Si5 and Si6 have 3 P at 2.25 to 2.29 Å and 1 Si at 2.33 to 2.34 Å [SiP₃, with angles of 101 to 115°]. P1, P2, P3, P4, P5 and P6 have 3 Si at 2.25 to 2.29 Å.", "The strongest bonds, judged by their lengths, form layers, and the shortest contact between those is P–P at 4.03 Å.", "Formation energy: −0.196 eV per atom, from Si (space group Fd-3m) and black P (space group Cmce; measured enthalpies usually start from red P or else from white P, which lies higher).", "Magnetism: no moments.", "r²SCAN had relaxed the crystal to 21.84 Å³ per atom.", "Band gap (r²SCAN0): 2.94 eV, indirect, from a point near k = (0.08, 0.08, 0) to a point near k = (0.35, 0.93, 0). The least direct gap is 3.05 eV, at a point near k = (0, 0.27, 0). On this structure r²SCAN's gap is 1.69 eV, and its least direct gap is 1.79 eV. Here k is in the reciprocal axes of the conventional cell. r²SCAN0 is meant for wide gaps. In our tests, those that it put under 5 eV were 0.8 eV too wide on average."]}, "run_times": {"this_calculation": ["r²SCAN single point, 2 runs (24 atoms, 20 k-points): 8 s and 2.4 min (spin-polarised) on 4 vCPUs.", "r²SCAN single point (24 atoms, 135 k-points): 15 s on 16 vCPUs (AMD EPYC).", "r²SCAN relaxation, 2 runs (24 atoms): 27 s (20 k-points, 6 steps) and 29 s (135 k-points, 2 steps) on 16 vCPUs (AMD EPYC).", "r²SCAN0 relaxation (24 atoms, 20 k-points, 5 steps): 7.5 min on 16 vCPUs (AMD EPYC).", "r²SCAN single point with band energies, 3 runs (24 atoms, 20 k-points): from 13 s (bands at 38 k-points) to 20 s (bands at 68 k-points) on 16 vCPUs (AMD EPYC), summing to 46 s.", "r²SCAN0 single point with band energies (24 atoms, 20 k-points, bands at 4 k-points): 2.0 min on 16 vCPUs (AMD EPYC).", "Together these used 3.2 vCPU-hours."]}}